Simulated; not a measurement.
{"formula": "HfGeO4", "space_group": "I4_1/amd", "property": "infrared spectrum", "method": {"name": "r²SCAN, from the harmonic vibrations at Γ and the Born charges", "program": "dft", "known_error": "In our tests of r²SCAN on 200 measured infrared and Raman lines of 41 crystals, half of the frequencies were within 1.6% and nine in ten within 7%, soft ones worst, but no intensity was compared with a measurement."}, "notes": ["By symmetry, the optical modes are 2A1g + 4B1g + B2g + 5Eg, seen in Raman spectra alone; 3A2u + 4Eu, seen in infrared spectra alone; and A1u + A2g + B1u + 2B2u, seen in neither.", "Only a few kinds of bond are examined in naming a mode's motion, so it may also stretch others.", "The lines are at their harmonic, transverse frequencies. Stability away from Γ wasn't calculated. Intensities are areas, averaged over directions and for a mole of the formula as it's written. A relative one has the largest as 100, and is null where symmetry forbids the line. Brackets give the direction of the field that is absorbed. Only the main shares of the kinetic energy are given.", "The values leave out spin–orbit coupling.", "The remaining notes are on the crystal's structure and ground state.", "The gap in r²SCAN is typically 20 to 30% too narrow, by our tests."], "caution": "The crystal's structure or ground state is in some doubt; see the notes after the results.", "values": {"infrared_active_lines": 7, "strongest_line_cm-1": 717, "its_intensity_km_per_mol": 1991, "total_intensity_km_per_mol": 5045, "highest_polar_longitudinal_frequency_cm-1": 905, "lines": [{"frequency_cm-1": 115, "symmetry": "B1u", "relative_intensity": null, "raman_active": false, "kinetic_energy": "O 100%", "motion": "turns GeO₄ groups"}, {"frequency_cm-1": 137, "symmetry": "Eg", "relative_intensity": null, "raman_active": true, "kinetic_energy": "Hf 56%, Ge 37%"}, {"frequency_cm-1": 138, "symmetry": "B1g", "relative_intensity": null, "raman_active": true, "kinetic_energy": "Hf 97%"}, {"frequency_cm-1": 184, "symmetry": "Eg", "relative_intensity": null, "raman_active": true, "kinetic_energy": "O 77%", "motion": "turns GeO₄ groups"}, {"frequency_cm-1": 208, "symmetry": "B2g", "relative_intensity": null, "raman_active": true, "kinetic_energy": "O 100%", "motion": "bends GeO₄ groups"}, {"frequency_cm-1": 219, "symmetry": "Eu (⊥ c)", "relative_intensity": 32, "raman_active": false, "kinetic_energy": "Hf 43%, Ge 29%, O 28%", "motion": "shifts GeO₄ groups"}, {"frequency_cm-1": 220, "symmetry": "A2g", "relative_intensity": null, "raman_active": false, "kinetic_energy": "O 100%", "motion": "turns GeO₄ groups"}, {"frequency_cm-1": 248, "symmetry": "A2u (∥ c)", "relative_intensity": 27, "raman_active": false, "kinetic_energy": "O 45%, Hf 40%, Ge 15%", "motion": "stretches Hf–O"}, {"frequency_cm-1": 266, "symmetry": "Eu (⊥ c)", "relative_intensity": 33, "raman_active": false, "kinetic_energy": "O 66%, Ge 34%", "motion": "bends GeO₄ groups"}, {"frequency_cm-1": 276, "symmetry": "Eg", "relative_intensity": null, "raman_active": true, "kinetic_energy": "O 35%, Ge 35%, Hf 30%"}, {"frequency_cm-1": 301, "symmetry": "B1g", "relative_intensity": null, "raman_active": true, "kinetic_energy": "Ge 72%, O 26%", "motion": "shifts GeO₄ groups"}, {"frequency_cm-1": 360, "symmetry": "Eu (⊥ c)", "relative_intensity": 8, "raman_active": false, "kinetic_energy": "O 99%", "motion": "turns GeO₄ groups"}, {"frequency_cm-1": 367, "symmetry": "A1u", "relative_intensity": null, "raman_active": false, "kinetic_energy": "O 100%", "motion": "bends GeO₄ groups"}, {"frequency_cm-1": 395, "symmetry": "A1g", "relative_intensity": null, "raman_active": true, "kinetic_energy": "O 100%", "motion": "bends GeO₄ groups"}, {"frequency_cm-1": 435, "symmetry": "Eg", "relative_intensity": null, "raman_active": true, "kinetic_energy": "O 90%", "motion": "bends GeO₄ groups"}, {"frequency_cm-1": 435, "symmetry": "A2u (∥ c)", "relative_intensity": 25, "raman_active": false, "kinetic_energy": "O 49%, Ge 48%", "motion": "bends GeO₄ groups"}, {"frequency_cm-1": 530, "symmetry": "B1g", "relative_intensity": null, "raman_active": true, "kinetic_energy": "O 85%", "motion": "bends GeO₄ groups"}, {"frequency_cm-1": 535, "symmetry": "B2u", "relative_intensity": null, "raman_active": false, "kinetic_energy": "O 100%", "motion": "bends GeO₄ groups"}, {"frequency_cm-1": 717, "symmetry": "Eu (⊥ c)", "relative_intensity": 100, "raman_active": false, "kinetic_energy": "O 87%", "motion": "stretches Ge–O antisymmetrically"}, {"frequency_cm-1": 796, "symmetry": "Eg", "relative_intensity": null, "raman_active": true, "kinetic_energy": "O 90%", "motion": "stretches Ge–O antisymmetrically"}, {"frequency_cm-1": 830, "symmetry": "A2u (∥ c)", "relative_intensity": 29, "raman_active": false, "kinetic_energy": "O 86%", "motion": "stretches Ge–O antisymmetrically"}, {"frequency_cm-1": 888, "symmetry": "B2u", "relative_intensity": null, "raman_active": false, "kinetic_energy": "O 100%", "motion": "stretches Ge–O symmetrically"}, {"frequency_cm-1": 893, "symmetry": "B1g", "relative_intensity": null, "raman_active": true, "kinetic_energy": "O 89%", "motion": "stretches Ge–O antisymmetrically"}, {"frequency_cm-1": 921, "symmetry": "A1g", "relative_intensity": null, "raman_active": true, "kinetic_energy": "O 100%", "motion": "stretches Ge–O symmetrically"}]}, "structure": {"origin_choice": 2, "cell": {"a": 6.671, "c": 6.258}, "sites": [["Hf", "4a", 0, 0.75, 0.125], ["Ge", "4b", 0, 0.25, 0.375], ["O", "16h", 0, 0.0624, 0.1814]], "relaxed_in": "r²SCAN", "starting_structure": "a calculated one from the Open Quantum Materials Database"}, "ground_state": {"method": "r²SCAN", "program": "dft", "energy_above_hull_meV_per_atom": 20, "magnetic_order": "none"}, "notes_on_the_results": {"notes": ["The Born charges, as means over directions and each element's atoms, are 5.25 for Hf, 3.56 for Ge and −2.20 for O. A line's dipole needn't follow from the mean Born charges, since their principal values run from −3.25 to −1.18 for O.", "The remaining notes are on the crystal's structure and ground state.", "The crystal lies 20 meV per atom above another structure of this formula, a measured one (COD 1001684) in space group I4_1/a."]}, "run_times": {"this_property": ["r²SCAN DFPT Γ-point phonons, permittivity and Born charges with their ground state (12 atoms, 4×4×4 k-mesh, further k-points of its own for the field's response): 17 s on 16 vCPUs (AMD EPYC)."]}}